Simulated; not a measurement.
{"formula": "Y6PdAg5", "space_group": "Cmmm", "property": "electric field gradients and quadrupole couplings", "method": {"name": "r²SCAN", "program": "our DFT code", "known_error": "In our tests on 74 crystals, 83 quadrupole couplings of various elements lay typically 10% from the measured ones, and within 25% four times in five, though small ones can be far off."}, "notes": ["The gradients are for atoms at rest. Vzz is the tensor's principal value of largest size. A coupling is the size of eQVzz/h, for the isotope's tabulated quadrupole moment Q (Stone, IAEA, INDC(NDS)-0833, 2021). A site's number counts its element's sites in the structure's order.", "The gradient at Pd is what is left of large parts that cancel. In our repeats of gradients over 0.3 × 10²¹ V/m² that passed our other checks, our DFT code's and VASP's sizes differed by over a quarter at 3 of 36 sites of Pd and 12 of 55 of Pt."], "caution": "Some of these results are doubtful; see the notes after them.", "structure": {"cell": {"a": 5.089, "b": 15.261, "c": 7.228}, "sites": [["Y", "4k", 0, 0, 0.243], ["Y", "8n", 0, 0.3369, 0.2472], ["Pd", "2b", 0.5, 0, 0], ["Ag", "2c", 0.5, 0, 0.5], ["Ag", "4i", 0, 0.1717, 0], ["Ag", "4j", 0, 0.1671, 0.5]], "relaxed_in": "r²SCAN", "starting_structure": "a calculated one from the Alexandria database"}, "values": {"sites": {"Y1": {"Vzz_1e21_V_per_m2": 1.14, "asymmetry": 0.23}, "Y2": {"Vzz_1e21_V_per_m2": 0.58, "asymmetry": 0.41}, "Pd": {"Vzz_1e21_V_per_m2": 0.71, "asymmetry": 0.01, "Vzz_axis": "along b", "isotope": "105Pd", "quadrupole_coupling_size_MHz": 11.3, "highest_NQR_line_MHz": 3.39}, "Ag1": {"Vzz_1e21_V_per_m2": -1.58, "asymmetry": 0.26}, "Ag2": {"Vzz_1e21_V_per_m2": null}, "Ag3": {"Vzz_1e21_V_per_m2": 0.63, "asymmetry": 0.25}}}, "ground_state": {"method": "r²SCAN", "program": "our DFT code", "energy_above_hull_meV_per_atom": 8, "magnetic_order": "none"}, "notes_on_the_results": {"notes": ["In 10²¹ V/m², Vzz comes out as −0.25 (asymmetry 0.27) at Ag2. That isn't given as a value, since it changes much with the k-points.", "At Pd, a coarser mesh of k-points changes the gradient by 6%.", "By Löwdin's projections, Pd's d orbitals hold 9.32 electrons, and dxy + dx²−y² − (dxz + dyz)/2 − dz² is 0.00, with z along the axis of Vzz. These counts move charge from anions to cations, so they compare only between sites with like neighbours, and to about 0.03 electron. A positive imbalance makes Vzz more positive, but uneven p orbitals, which aren't counted, often outweigh it.", "At Y1, Y2, Ag1 and Ag3, a coarser mesh of k-points may change the gradient by up to a quarter, or by 0.04 × 10²¹ V/m² where it is small."]}, "run_times": {"this_property": ["Our DFT code, r²SCAN single point with electric field gradients, 2 runs (12 atoms): 12 s (320 k-points) and 18 s (648 k-points) on 16 vCPUs (AMD EPYC).", "Our DFT code, r²SCAN single point (12 atoms, 320 k-points): 19 s on 16 vCPUs (AMD EPYC).", "Together these used 13 vCPU-minutes."]}}